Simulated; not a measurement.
{"formula": "Ni8Zn2Sn", "space_group": "C2/m", "property": "relaxed structure and formation energy", "method": {"name": "r²SCAN", "program": "dft", "known_error": "On magnetic metals in our tests, it missed measured formation enthalpies by 0.08 eV per atom and volumes by 2% on average. Its competing phases and elements may have used any of our builds. Put on one zero, their energies agreed within 0.13 meV per atom in nine of ten, but about one magnetic run in fifty ended in another state."}, "notes": ["A learned potential took the relaxation's first steps, and DFT finished it. No distortion of lower symmetry was looked for, except any that an order of spins or orbitals brings, so the crystal may be unstable against one.", "The values with spin–orbit coupling rest on a further run, with no atom moved and the spins started along c. All the others leave it out.", "The hull is built from a list of measured and predicted phases of these elements, in the same method. Most of those were relaxed by a learned potential and then loosely by DFT, which in a few left the potential's cell as it was.", "In our tests the cohesive energies of 22 transition metals missed by 0.4 eV per atom on average, and a compound carries its elements' errors in proportion.", "The states at the Fermi level are averaged over about 0.1 eV.", "A label such as Ni1 counts that element's sites, in the structure's order.", "The formation energy is relative to ferromagnetic fcc Ni, hcp Zn and grey Sn.", "Our list of phases has no other structure of this formula, so none was compared.", "r²SCAN puts grey tin, the reference for Sn, about 0.1 eV per atom too far below white tin, the metal (against the real difference in Mehl et al., arXiv:2010.07168). So a metal's formation energy can be about 0.1 eV too high for each Sn atom, as our fit to measured intermetallics also finds, with a wide scatter. That changes its energy above the hull only where elemental Sn is a competing phase."], "caution": "Some of these results are doubtful; see the notes after them.", "values": {"formation_energy_eV_per_atom": -0.095, "energy_above_hull_meV_per_atom": 46, "cohesive_energy_eV_per_atom": 4.04, "band_gap_eV": 0.0, "states_at_fermi_level_per_eV_per_atom": 0.72, "unenhanced_sommerfeld_coefficient_mJ_per_K2_per_mol_of_atoms": 1.71, "density_g_per_cm3": 9.32, "volume_Å3_per_atom": 11.64, "magnetic_order": "ferromagnetic", "kind_of_order_is_decided_in_this_method": false, "net_moment_μB_per_formula_unit": 2.13, "formation_energy_with_spin_orbit_eV_per_atom": -0.095, "band_gap_with_spin_orbit_eV": 0.0, "states_at_fermi_level_with_spin_orbit_per_eV_per_atom": 0.74, "dimensions_of_bonding": 3, "is_polar": false, "nearest_neighbours_Å": {"Ni–Ni": 2.41, "Ni–Zn": 2.46, "Ni–Sn": 2.56}, "neighbours": {"Ni1": "8 Ni at 2.47 to 2.58 Å, 3 Zn (2 at 2.53 and 1 at 2.59 Å) and 1 Sn at 2.59 Å [cuboctahedron]", "Ni2": "8 Ni at 2.46 to 2.59 Å, 3 Zn (1 at 2.48 and 2 at 2.51 Å) and 1 Sn at 2.56 Å [cuboctahedron]", "Ni3": "7 Ni at 2.46 to 2.65 Å, 3 Zn (1 at 2.50 and 2 at 2.51 Å) and 2 Sn at 2.60 Å [cuboctahedron]", "Ni4": "9 Ni at 2.41 to 2.65 Å, 1 Zn at 2.46 Å and 2 Sn at 2.60 Å [cuboctahedron]", "Zn": "10 Ni at 2.46 to 2.59 Å and 2 Zn at 2.63 Å [cuboctahedron]", "Sn": "12 Ni (2 at 2.56, 2 at 2.59 and 8 at 2.60 Å) [cuboctahedron]"}, "shortest_distances_of_other_pairs_Å": {"Zn–Sn": 3.58, "Sn–Sn": 3.64}, "lowest_mixture_of_other_formulas": [{"formula": "Ni", "share_of_atoms": 0.409}, {"formula": "NiZn", "space_group": "P4/mmm", "share_of_atoms": 0.364, "formation_energy_eV_per_atom": -0.254, "structure_is_from": "the Materials Project"}, {"formula": "Ni3Sn2", "space_group": "Pnma", "share_of_atoms": 0.227, "formation_energy_eV_per_atom": -0.215, "structure_is_from": "the Materials Project"}], "energy_above_that_mixture_meV_per_atom": 46}, "structure": {"cell": {"a": 12.899, "b": 3.64, "c": 5.656, "beta": 105.31}, "sites": [["Ni", "4i", 0.0919, 0, 0.4656], ["Ni", "4i", 0.1845, 0, 0.9109], ["Ni", "4i", 0.3585, 0, 0.8084], ["Ni", "4i", 0.4544, 0, 0.2849], ["Zn", "4i", 0.2746, 0, 0.3561], ["Sn", "2a", 0, 0, 0]], "relaxed_in": "r²SCAN", "before_relaxation": {"source": "a calculated one from the Alexandria database", "space_group": "C2/m", "cell": {"a": 13.023, "b": 3.693, "c": 5.735, "beta": 105.59}, "sites": [["Ni", "4i", 0.0916, 0, 0.467], ["Ni", "4i", 0.1847, 0, 0.9112], ["Ni", "4i", 0.3585, 0, 0.81], ["Ni", "4i", 0.4552, 0, 0.2845], ["Zn", "4i", 0.2748, 0, 0.3559], ["Sn", "2a", 0, 0, 0]]}}, "notes_on_the_results": {"notes": ["The relaxed crystal is itself among the listed phases, one from Alexandria.", "The magnetic order is undecided, since the lowest states are too close to rank with confidence. DFT often gives a metal weak moments that the real one lacks, so this one's may not be real."]}, "run_times": {"relaxation_and_ground_state": ["The learned potential PET-OMat, first guess at the structure, which DFT may not use (11 atoms): 10 s on 4 vCPUs (AMD EPYC).", "r²SCAN single point, 2 runs (11 atoms): 16 s (240 k-points, light settings) and 25 s (80 k-points, spin-polarised) on 4 vCPUs (AMD EPYC).", "r²SCAN single point, 53 runs: from 10 s (11 atoms, 240 k-points, spin-polarised, light settings) to 89 s (22 atoms, 120 k-points, spin-polarised, light settings) on 16 vCPUs (AMD EPYC), summing to 20 min.", "r²SCAN relaxation, 5 runs: from 14 s (11 atoms, 336 k-points, 5 steps) to 2.1 min (22 atoms, 432 k-points, spin-polarised, 5 steps) on 16 vCPUs (AMD EPYC), summing to 5.0 min.", "r²SCAN single point with band energies, 2 runs (11 atoms, 864 k-points, spin-polarised): 41 s (bands at 250 k-points) and 43 s (bands at 251 k-points) on 16 vCPUs (AMD EPYC).", "r²SCAN single point with density of states (11 atoms, 196 k-points, 1,568-point k-mesh for the density of states, spin-polarised): 30 s on 16 vCPUs (AMD EPYC).", "r²SCAN+SOC single point with density of states (11 atoms, 196 k-points, 1,568-point k-mesh for the density of states): 2.3 min on 16 vCPUs (AMD EPYC).", "Together these used 7.8 vCPU-hours."]}}